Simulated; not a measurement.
{"formula": "MgCl2·6H2O", "space_group": "C2/m", "property": "refractive index and optical absorption", "method": {"name": "r²SCAN+rVV10 by independent particles, moved to HSE06's gap, without excitons, local fields, phonons or spin–orbit coupling", "program": "dft", "known_error": "In our tests on three crystals of molecules or rare-gas atoms the refractive index was 6 to 9% too high, partly because their relaxed cells are denser than the measured ones."}, "notes": ["The onsets rest on HSE06's gap, which is too narrow in such crystals, and leave out excitons, which lower a real edge and so take back much of that error, or reverse it. In our two tests, that gap lay 0.3 and 0.4 eV above the measured edge of absorption.", "The remaining notes are on the crystal's structure and ground state.", "In a crystal of molecules, the gap in r²SCAN+rVV10 was typically 35 to 45% narrower than by G₀W₀ in our tests."], "values": {"refractive_index_at_long_wavelengths": 1.53, "electronic_permittivity": 2.35, "refractive_index_at_589_nm": 1.55, "refractive_index_at_589_nm_by_polarisation": {"along b": 1.53, "at 14° from c": 1.55, "at 17° from a": 1.56}, "birefringence_at_long_wavelengths": 0.037, "birefringence_at_589_nm": 0.038, "abbe_number": 59, "onset_of_direct_absorption_at_1_per_μm_eV": 6.56, "onset_above_band_gap_eV": 0.09, "onset_of_direct_absorption_at_10_per_μm_eV": 7.46, "direct_absorption_at_589_nm_per_μm": 0, "efficiency_of_an_ideal_solar_cell_0.5_μm_thick_by_direct_absorption_percent": 0.0}, "measured": ["Measured: refractive index 1.495 (bischofite, at 589 nm).", "Measured: refractive index 1.507 (bischofite, at 589 nm, single value).", "Measured: refractive index 1.507 (bischofite, single crystal, at 589 nm, single listed index).", "Measured: size of the birefringence 0.034 (bischofite, at 589 nm)."], "structure": {"cell": {"a": 9.791, "b": 6.789, "c": 6.079, "beta": 93.02}, "sites": [["Mg", "2a", 0, 0, 0], ["O", "4i", 0.201, 0, 0.1098], ["O", "8j", 0.0455, 0.2178, 0.78], ["H", "4i", 0.2395, 0, 0.2609], ["H", "4i", 0.2761, 0, 0.0128], ["H", "8j", 0.0232, 0.307, 0.2862], ["H", "8j", 0.1192, 0.2053, 0.6804], ["Cl", "4i", 0.3121, 0, 0.6065]], "relaxed_in": "r²SCAN+rVV10", "starting_structure": "a measured one from the Crystallography Open Database"}, "ground_state": {"method": "r²SCAN+rVV10", "program": "dft", "energy_above_hull_meV_per_atom": 1, "magnetic_order": "none"}, "notes_on_the_results": {"notes": ["Every transition is moved up by 0.93 eV, which makes the least direct gap 6.48 eV, as in HSE06. That is also its band gap, to within 0.02 eV.", "The transition across r²SCAN+rVV10's least direct gap, at Γ, is allowed: its Kane energy 2|p|²/m is 1.71 eV, as a mean over polarisations.", "Some polarisation reaches 1 per μm at 6.49 eV, and at 6.95 eV all of them do, a spread of 0.45 eV. The first polarisation lies along b and the last at 24° from c, 90° apart.", "Up to 13 eV, the mean ε₂, smoothed by 0.1 eV, has a peak of 3.6 at 10.0 eV."]}, "run_times": {"this_property": ["HSE06 single point with band energies (21 atoms, 30 k-points, bands at 4 k-points): 11 s on 16 vCPUs (AMD EPYC).", "r²SCAN+rVV10 single point with independent-particle optics (21 atoms, 90 k-points, 90 bands, k·p interpolation between the k-points): 15 s on 16 vCPUs (AMD EPYC).", "r²SCAN+rVV10 single point with independent-particle optics (21 atoms, 90 k-points, 1 k-point for the optics, 37 empty bands): 8 s on 16 vCPUs (AMD EPYC).", "Together these used 9.1 vCPU-minutes."]}}